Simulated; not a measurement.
{"formula": "Y2Ge2O7", "space_group": "P4_32_12", "property": "Seebeck coefficient against doping and temperature", "of": {"carriers": "holes"}, "method": {"name": "Boltzmann equation at a constant relaxation time, on r²SCAN's bands with spin–orbit coupling", "program": "The DFT code and BoltzTraP2 26.3.1", "known_error": "In our only tests with gaps over 1 eV in r²SCAN, on three oxides and TiCoSb, whose gaps reach 2.2 eV, it fell short of all 14 measured coefficients, typically by a third. Our checks add no k-points between the lines that a note describes, so a value can occasionally be off by several times what they show, above all where many bands cross near an edge, as in a supercell."}, "notes": ["Each mass is that of one parabolic band with as many holes and the same conductivity or Seebeck coefficient.", "The values without an axis are for grains of all orientations side by side.", "While one sign of carrier conducts, the coefficient depends on how the relaxation time changes with energy, and not on its length. The second set of values has scattering in proportion to the density of states, which in doped crystals missed measurements by more, nearly always falling short, and sometimes had the wrong sign.", "Doping only moves the Fermi level in the static crystal's bands, which is crude at 10²¹ per cm³. Phonon drag and polarons are left out, and whether the crystal can be so doped or so heated isn't calculated.", "The remaining notes are on the crystal's structure and ground state.", "A real form can lie above another if it is made at high pressure or temperature. DFT can also misrank two forms, as r²SCAN puts rutile above anatase, and hcp Co above bcc.", "The gap in r²SCAN is typically 20 to 30% too narrow, by our tests."], "caution": "Some of these results are doubtful; see the notes after them.", "values": {"net_doping_per_cm3": [1e+18, 1e+19, 1e+20, 1e+21], "seebeck_coefficient_microvolt_per_K": {"300 K": [786, 588, 390, 198], "600 K": [856, 658, 460, 263], "900 K": [895, 696, 498, 300]}, "seebeck_coefficient_with_scattering_by_density_of_states_microvolt_per_K": {"300 K": [711, 513, 316, 134], "600 K": [822, 623, 425, 233], "900 K": [879, 681, 482, 287]}, "seebeck_coefficient_by_axis_microvolt_per_K": {"a": {"300 K": [824, 626, 429, 237], "600 K": [892, 694, 496, 298], "900 K": [924, 725, 527, 328]}, "c": {"300 K": [767, 569, 371, 176], "600 K": [null, null, null, null], "900 K": [null, null, null, null]}}, "conductivity_over_relaxation_time_1e18_per_ohm_m_s": {"300 K": [0.0022, 0.022, 0.22, 1.9], "600 K": [0.0013, 0.013, 0.13, 1.2], "900 K": [0.00098, 0.0098, 0.098, 0.95]}, "conductivity_over_relaxation_time_by_axis_1e18_per_ohm_m_s": {"a": {"300 K": [0.0011, 0.011, 0.11, 1.0], "600 K": [0.00087, 0.0087, 0.087, 0.86], "900 K": [0.00078, 0.0078, 0.078, 0.77]}, "c": {"300 K": [0.0044, 0.044, 0.43, 3.7], "600 K": [null, null, null, null], "900 K": [null, null, null, null]}}, "fermi_level_below_the_valence_band_top_eV": {"300 K": [-0.18, -0.12, -0.06, 0.0], "600 K": [-0.42, -0.3, -0.18, -0.06], "900 K": [-0.68, -0.5, -0.32, -0.14]}, "conductivity_mass_in_electron_masses": {"300 K": [13, 13, 13, 15], "600 K": [22, 22, 22, 23], "900 K": [29, 29, 29, 30]}, "seebeck_mass_in_electron_masses": {"300 K": [9.7, 9.7, 9.7, 9.5], "600 K": [8.3, 8.3, 8.3, 8.1], "900 K": [7.4, 7.4, 7.4, 7.3]}, "highest_power_factor_over_relaxation_time_1e10_W_per_m_K2_s": {"300 K": 7.6, "600 K": 8.4, "900 K": 8.5}, "doping_at_that_power_factor_per_cm3": {"300 K": 1e+21, "600 K": 1e+21, "900 K": 1e+21}, "seebeck_coefficient_at_that_power_factor_microvolt_per_K": {"300 K": 198, "600 K": 263, "900 K": 300}, "gap_of_these_bands_eV": 4.69}, "structure": {"cell": {"a": 6.814, "c": 12.411}, "sites": [["Y", "8b", 0.1243, 0.3527, 0.385], ["Ge", "8b", 0.0993, 0.1527, 0.8696], ["O", "4a", 0.196, 0.196, 0], ["O", "8b", 0.0313, 0.077, 0.6264], ["O", "8b", 0.0627, 0.6619, 0.3214], ["O", "8b", 0.143, 0.3151, 0.205]], "relaxed_in": "r²SCAN", "starting_structure": "a measured one from the Crystallography Open Database"}, "ground_state": {"method": "r²SCAN", "program": "dft", "energy_above_hull_meV_per_atom": 8, "magnetic_order": "none"}, "notes_on_the_results": {"notes": ["The holes are so heavy that they may hop rather than move in bands, which the calculation assumes.", "The bands have a gap of 4.69 eV, against a gap of 4.69 eV without spin–orbit coupling.", "The sums count the calculated bands' states within 1.2 eV of the band edges, with BoltzTraP2's limit on the Fermi function's argument (fd._FD_XMAX) set to 60. For the second set, our script finds the mean squared velocity at each energy in bins of 0.005 meV, on up to eight randomly shifted k-meshes.", "BoltzTraP2 interpolated the bands from 207 k-points that symmetry leaves distinct, and misses further points near the edges by about 2 meV. The crystal's lattice planes lie up to 12.4 Å apart, so each k-point near a band edge was put on a line of 16 across the zone, at right angles to those planes. As a check, the sums were repeated with lines of half as many, and with a Fourier series that is smoother from one line to the next, each time with other random shifts. That changes the given tables of Seebeck coefficients and conductivities by 5% or less, with a coefficient's size taken as at least 86 μV/K and at most 500. Any that it changes by over 5%, or doesn't give, is null, as is an axis's coefficient wherever its conductivity is. So is any mass or power factor that rests on one, or itself changes by over 10%, or whose best doping isn't settled.", "The highest power factor is sought among the dopings of 10¹⁷ to 10²¹ per cm³ that give the coefficient the carriers' own sign, and leave the Fermi level within 0.5 eV of the gap. At 300, 600 and 900 K it is still rising at one of those limits.", "The remaining notes are on the crystal's structure and ground state.", "The crystal lies 8 meV per atom above another structure of this formula, one from the Materials Project in space group Fd-3m."]}, "run_times": {"this_property": ["r²SCAN+SOC single point with band energies, 3 runs (44 atoms, 16 k-points): from 55 s (bands at 15 k-points) to 2.1 min (bands at 41 k-points) on 16 vCPUs (AMD EPYC), summing to 4.0 min.", "r²SCAN+SOC single point with band energies, 2 runs (44 atoms, 16 k-points): 7.5 min (bands at 83 k-points) and 13 min (bands at 82 k-points) on 16 vCPUs (Intel Xeon).", "BoltzTraP2, band interpolation and Boltzmann transport, 3 runs (44 atoms, 68 bands): from 47 s to 80 s (both of those: 207 irreducible k-points) on 4 vCPUs (AMD EPYC), summing to 3.0 min.", "Together these used 6.7 vCPU-hours."]}}